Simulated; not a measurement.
{"formula": "FeNbTe2", "space_group": "Pmna", "property": "orbital make-up of the electronic states", "method": {"name": "r²SCAN+rVV10, with Löwdin's projections of the states", "program": "our DFT code", "known_error": "In our tests on 61 crystals, our DFT code and VASP agreed within 0.05 eV on a centre and 1 point on a share nine times in ten, but another choice of orbitals often changes a share by 10 to 60% of itself, and typically moves a centre by 0.1 eV, or by 0.3 for an early metal's d and 0.7 for a metal's p."}, "notes": ["Our DFT code projects the states on free atoms' orbitals, made orthogonal by Löwdin's method, and our own script averages over energy, so counts and shares are approximate.", "A shell's centre is the mean energy of the middle 80% of its filled states, over all its element's atoms, and its marks are the means around their 10% and 90% points. Its count includes its share of the bonds, so a formally empty shell has one too.", "Energies are from the Fermi level, and states are counted down to −12 eV, or −17 for Nb 4d, Te 5s and Te 5p. A shell may have gaps between its marks, so its centre is a mean and needn't be a level. Weight in a distant band can pull a mark far out, and the centre too.", "Densities of states are of both spins, and are converged to about 5%, except beside narrow peaks and in dips. Those at the Fermi level are averaged over about 0.1 eV, so beside a steep edge they take in its tail.", "The rest of the states lies in shells that aren't named, such as most elements' outer s, or in no orbital, as between the atoms. Most metals' empty p shells aren't projected on, so their neighbours' counts and shares take in part of that weight.", "These states are calculated without spin–orbit coupling, which would split Te 5p.", "The remaining notes are on the crystal's structure and ground state.", "A measured crystal that otherwise matches it is reported with a distortion to a lower symmetry, which the calculated one lacks.", "r²SCAN+rVV10 can give a metal moments that are too large, or that the real one lacks, and can choose the wrong order.", "r²SCAN puts the magnetic metals Cr, Fe and Co too low in energy beside many of their compounds, so this crystal's energy above the hull may be too high."], "caution": "The crystal's structure or ground state is in some doubt; see the notes after the results.", "values": {"filled_shells": {"Fe 3d": {"electrons_per_atom": 6.8, "centre_eV": -2.82, "lower_mark_eV": -4.7, "upper_mark_eV": -0.8}, "Nb 4d": {"electrons_per_atom": 4.4, "centre_eV": -2.55, "lower_mark_eV": -6.5, "upper_mark_eV": -0.5}, "Te 5s": {"electrons_per_atom": 1.8, "centre_eV": -11.8, "lower_mark_eV": -12.6, "upper_mark_eV": -7.3}, "Te 5p": {"electrons_per_atom": 4.3, "centre_eV": -3.54, "lower_mark_eV": -5.6, "upper_mark_eV": -1.3}}, "states_at_the_fermi_level_per_eV_per_atom": 0.37, "mean_states_per_eV_per_atom_in_ranges_from_the_fermi_level": {"−1.5 to 0 eV": 0.66, "−0.3 to 0 eV": 0.47, "0 to 0.3 eV": 0.38, "0 to 1.5 eV": 0.66}, "shares_at_the_fermi_level_percent": {"Nb 4d": 46, "Fe 3d": 29, "Te 5p": 18, "Te 5s": 1, "the rest": 6}, "states_at_the_fermi_level_per_eV_per_atom_of_its_element": {"Fe 3d": 0.44, "Nb 4d": 0.69, "Te 5s": 0.006, "Te 5p": 0.13}}, "structure": {"cell": {"a": 8.044, "b": 7.4, "c": 6.338}, "sites": [["Fe", "4h", 0, 0.1149, 0.1346], ["Nb", "4e", 0.2968, 0, 0], ["Te", "4g", 0.25, 0.3163, 0.25], ["Te", "4h", 0, 0.2262, 0.7428]], "relaxed_in": "r²SCAN+rVV10", "starting_structure": "a calculated one from the Materials Project"}, "ground_state": {"method": "r²SCAN+rVV10", "program": "our DFT code", "energy_above_hull_meV_per_atom": 63, "magnetic_order": "ferrimagnetic", "kind_of_order_is_decided_in_this_method": false}, "notes_on_the_results": {"notes": ["Within 1.5 eV of the Fermi level the density of states, per eV and atom and averaged over about 0.1 eV, is highest (1.00) at +1.00 eV. Within 1.5 eV of the Fermi level it is lowest (0.35) at +0.05 eV.", "The remaining notes are on the crystal's structure and ground state.", "Another structure of this formula, a measured one (COD 7132970) in space group P2_1/c, lies 13 meV per atom below the crystal.", "The magnetic order is undecided, since the lowest states are too close to rank with confidence."]}, "run_times": {"this_property": ["Our DFT code, r²SCAN+rVV10 single point with density of states (16 atoms, 150 k-points, 792-point k-mesh for the density of states, spin-polarised): 98 s on 16 vCPUs (AMD EPYC)."]}}